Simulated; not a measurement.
{"property": "capture of carriers at a defect's level", "host": "monoclinic HfO₂", "formula": "HfO2", "space_group": "P2_1/c", "defect": "Ti on a site of Hf next to an interstitial O", "symbol": "Ti_Hf–O_i", "level": "(+2/+1)", "method": "Every value is calculated by DFT, and not measured, in our plane-wave PAW DFT code. Each is under its method's name: the screened hybrid HSE06; DD-r²SCAN, which is r²SCAN with a share of 1/ε∞ = 0.22 of unscreened exact exchange; the middle-range hybrid HISS; or plain r²SCAN, whose gap is too narrow. The cell has 144 sites, on r²SCAN's lattice, with one mean-value k-point and smooth cutoffs centred on 510 eV (HSE06 and HISS) and 540 eV (DD-r²SCAN and r²SCAN). Each charge's start came from a search of many sites, shapes and spins in r²SCAN and HSE06, on an earlier build. HSE06 relaxed those starts. To find two states that a downhill path joins, one charge's structure is then given the other charge and relaxed. Each method relaxed both states at those spins, and followed each along the line through the minima, with closed shells kept unpolarised. Lower electronic states were searched for at both minima's structures, and not at the other points. The points take a looser SCF tolerance than the default, which moved a test's energy by under 0.2 meV. Where the carrier leaves its orbital on the defect, the difference of the two curves is extended as a straight line. Levels have Kumagai and Oba's correction (Phys. Rev. B 89, 195205), and count from that method's own band edges. The ions beyond the cell are added, as a second vibration that a point charge displaces, to the relaxation energies, Huang–Rhys factors, light, barriers and cross-sections. Cross-sections follow Alkauskas, Yan and Van de Walle (Phys. Rev. B 90, 075202), on each method's anharmonic curves. All take HSE06's electron–phonon coupling with the bands within 26 meV of the edge, uncorrected for the cell's charge, and a point charge's Sommerfeld factor at HSE06's harmonic mean mass. That analysis is by our own code. There is no spin–orbit coupling, dispersion term, vibrational entropy or narrowing of the gap by vibrations.", "lab_check": {"result": "This kind missed most of the marks that were set before it was compared with measurements. Only its levels passed. The figures are HSE06's, mostly for Si, Ge and GaN, and no gate oxide or silicon nitride was checked.", "levels": "Passed in HSE06 and DD-r²SCAN, and missed in the other two. 55 of 57 were found, and missed by 0.13 eV on average (10% of the gap), and by up to 0.67. DD-r²SCAN's missed by 0.13, HISS's by 0.18 and r²SCAN's by 0.28. Differences within a host missed by 0.14 eV, which is 90% of their mean size, though those over 0.2 eV had the right sign in 93% of pairs. The only three in oxides (Ga₂O₃ and ZnO) were all about 0.4 eV too shallow (34 to 71% of their depth). HSE06's gaps of GaN and AlN are 8% too narrow, and the other hybrids' 5 to 16% too wide. Oxides' gaps may be further off.", "relaxation_energies": "Missed. 20 were too large by 0.17 eV on average (53% of the measured mean), as an offset and not a factor, and the other hybrids' were larger still. In GaN about 0.07 eV of that comes from how the measured ones are defined. Changes within a host were good to 28%, and those over 0.1 eV had the right sign in 96% of pairs. Ten phonon energies were 37% too low, largely as they leave out the ions beyond the cell.", "light": "Missed. All 16 energies were too low, by 0.45 eV on average (17%; DD-r²SCAN's missed by 12% and HISS's by 11%) and by up to 1.3 in ZnO, though changes over 0.2 eV within a host all had the right sign. Ten widths in GaN were within 11% on average, but their order was unreliable.", "cross_sections": "Missed badly. 30 of 44 got a value. The 16 that release under three times their relaxation energy were off by a median factor of 10, and by up to 10⁵. The other 14 were off by a median factor of about 6,000, and by up to 10¹⁰ or more, nearly all too low, as were all 7 at attractive centres.", "barriers": "Missed. The cross-sections' own had a value for only 11, which missed by 0.02 eV on average, or as much as their size. Of the 16 classical barriers on the curves, 8 were under 0.1 eV, and the rest were 0.12 to 2.3 eV. So a high barrier or a small cross-section here doesn't show that the real capture is slow."}, "known_error": "A random sample, of 69 levels of 25 defects, was repeated in HSE06 in a cell about twice as large, at one k-point. In gaps over 2 eV the levels moved by 0.3% of the gap on average, the relaxation energies by 1.5% of their mean and the barriers by 5% of theirs. In narrower gaps those were 1.3%, 7% and 27%, the last mostly in a few cases. Cross-sections typically moved under twofold, but at worst by over 10⁵ (in Ge). By the later, fuller set of those repeats, about one in nine distances between the minima, and one in seven Huang–Rhys factors, moved by 10% or more. Searching 26 crossings in all coordinates changed their barriers by about 20% of their mean, and lowered 5 by over 0.1 eV. In a small cell, VASP's HSE06 repeated 172 sums of the two relaxation energies to 0.3% of their mean in the wider gaps, and to 0.5% in the narrower. In one more it ended in another electronic state, and was 55% higher. A barrier that rests on an extended curve is rough. Searching 61 defects again, with three times the random moves, found a lower state at 7 of their 183 stable charges (4%).", "definitions": "Q is the mass-weighted distance along the straight line from the higher charge's minimum (x = 0) to the lower's (x = 1). A charge's relaxation energy is its energy at the other's structure above its own minimum. Its phonon energy is from the cell's curvature along Q about that minimum, and its Huang–Rhys factor counts the phonons in its relaxation. A barrier on the curves is the least classical energy at which the two states meet, with the carrier at its band's edge. Tunnelling or a crossing off the line can make a real activation energy far lower, and a repulsive centre's field adds to it. Marcus's is (released − λ)²/4λ, for the mean relaxation energy λ, where the two are within twofold. A capture is inverted if it releases more than the final charge's relaxation energy. Light's energies are vertical ones, between the level and that band's edge. They're given where they lie in the gap and both charges keep the carrier on the defect, and don't show that it glows. A width is at half height, for a Gaussian. It takes one vibration along the line for all those in the cell, and so is narrower than they would give wherever soft and stiff ones both take part. A cross-section is for direct capture by many phonons alone, into one final structure, and is the coefficient over √(3kT/m), with the density-of-states mass. It leaves out capture through excited or hydrogen-like states, other vibrations, Auger capture and light, so a real one can be far larger. The carrier is taken to be in its band, though many oxides trap holes by themselves. A host's atom between the sites, with an empty site beside it, has sometimes just swung aside by about 1 Å, with its bonds whole. A small v is a vacancy.", "notes_with_values_in_HSE06_unless_they_name_another_method": ["In this host HSE06 traps a hole with no defect, about 0.11 eV from its band's edge. So a defect binds one only by as much as its level is deeper than that.", "Some of these results are doubtful; see the notes after them."], "band_gap_eV": {"HSE06": 5.72, "DD-r²SCAN": 6.58, "HISS": 6.58, "r²SCAN": 4.59}, "level_above_valence_band_eV": {"HSE06": 0.85, "DD-r²SCAN": 1.13, "HISS": 1.36, "r²SCAN": -0.04}, "distance_between_the_minima_u½Å": {"HSE06": 5.06, "DD-r²SCAN": 5.07, "HISS": 5.33, "r²SCAN": 4.59}, "longest_move_of_an_atom_Å": {"HSE06": 0.56, "DD-r²SCAN": 0.55, "HISS": 0.59, "r²SCAN": 0.5}, "part_of_each_relaxation_energy_from_ions_beyond_the_cell_eV": 0.28, "states": [{"charge": 2, "net_spin_μB": 0, "structure_in_HSE06": "One O lies between the sites, with 2 O at 1.42 to 1.44 Å and 2 Hf at 2.27 to 2.61 Å. One Ti lies on a 7-fold site of Hf, with 7 O at 1.86 to 2.26 Å. Those two atoms are 3.07 Å apart.", "relaxation_is_a_rough_one_from_an_extended_curve_in": "r²SCAN", "relaxation_energy_eV": {"HSE06": 1.52, "DD-r²SCAN": 1.62, "HISS": 2.11, "r²SCAN": 0.73}, "phonon_energy_meV": {"HSE06": 47, "DD-r²SCAN": 48, "HISS": 55, "r²SCAN": 33}, "Huang_Rhys_factor": {"HSE06": 30.0, "DD-r²SCAN": 31.0, "HISS": 37.0, "r²SCAN": 17.0}}, {"charge": 1, "net_spin_μB": 1, "structure_in_HSE06": "One O lies between the sites, with 1 O at 1.34 Å and 3 Hf at 2.17 to 2.75 Å. One Ti lies on a 7-fold site of Hf, with 7 O at 1.87 to 2.28 Å. Those two atoms are 2.95 Å apart.", "relaxation_energy_eV": {"HSE06": 3.4, "DD-r²SCAN": 3.48, "HISS": 3.19, "r²SCAN": 3.12}, "phonon_energy_meV": {"HSE06": 27, "DD-r²SCAN": 27, "HISS": 28, "r²SCAN": 27}, "Huang_Rhys_factor": {"HSE06": 120.0, "DD-r²SCAN": 120.0, "HISS": 110.0, "r²SCAN": 110.0}}], "electron_capture": {"reaction": "Ti_Hf–O_i(+2) + e⁻ → Ti_Hf–O_i(+1)", "centre": "attractive", "energy_released_eV": {"HSE06": 4.87, "DD-r²SCAN": 5.45, "HISS": 5.22, "r²SCAN": 4.63}, "barrier_rests_on_an_extended_curve_in": "HSE06, DD-r²SCAN, HISS and r²SCAN", "barrier_on_the_curves_eV": {"HSE06": "0.1 to 0.7, by where the extension begins", "DD-r²SCAN": "0.2 to 1.2, by where the extension begins", "HISS": "0.0 to 0.7, by where the extension begins", "r²SCAN": "0.2 to 1.3, by where the extension begins"}, "Marcus's_barrier_eV": {"HISS": 0.62}, "emitted_light_eV": {"HSE06": 1.47, "DD-r²SCAN": 1.97, "HISS": 2.03, "r²SCAN": 1.51}, "no_cross_section": "No usable electron–phonon coupling was obtained."}, "hole_capture": {"reaction": "Ti_Hf–O_i(+1) + h⁺ → Ti_Hf–O_i(+2)", "centre": "repulsive", "energy_released_eV": {"HSE06": 0.85, "DD-r²SCAN": 1.13, "HISS": 1.36, "r²SCAN": -0.04}, "Marcus's_barrier_eV": {"HISS": 0.16}, "absorbed_light_that_frees_the_carrier_eV": {"HSE06": 4.25, "DD-r²SCAN": 4.61, "HISS": 4.54, "r²SCAN": 3.07}, "no_cross_section": "No usable electron–phonon coupling was obtained."}, "agreement_between_methods": {"the_level_lies": {"in the gap's lower half": "HSE06, DD-r²SCAN and HISS", "outside the gap": "r²SCAN"}, "the_electron's_capture_is": {"inverted": "HSE06, DD-r²SCAN, HISS and r²SCAN"}, "the_hole's_capture_is": {"not inverted": "HSE06, DD-r²SCAN, HISS and r²SCAN"}, "range_of_λ_among_the_hybrids_as_percent_of_its_mean": 7}, "atoms_in_HSE06": {"orbital_that_takes_the_carrier": "By Löwdin's projections at x = 0.4 and one k-point, which can make like atoms differ, it has 39% on O1 (mostly p), 35% on O3 (mostly p) and 10% on O2 (mostly p), and 1% on the half of the atoms that is furthest from the defect.", "bonds_and_near_distances_that_change_most_Å_from_+2_to_+1": ["O1–O3 1.445 → 2.234", "Hf3–O1 2.995 → 2.748", "Hf4–O3 2.296 → 2.055", "O3–Hf5 2.319 → 2.121", "Hf4–O12 2.085 → 2.224", "O7–Hf5 2.274 → 2.387"], "columns": "atom | place at x = 0, in Å from the defect's middle | move to x = 1, in Å | moments at x = 0 and 1, in μB | Bader charges likewise", "nearest_atoms": ["O1 | -0.67 1.34 -0.32 | -0.08 -0.26 -0.11 | 0.00 0.52 | -0.15 -0.33", "Ti1 | 0.67 -1.34 0.32 | 0.03 -0.03 0.00 | 0.00 0.00 | 2.42 2.41", "O2 | -0.97 0.02 0.10 | -0.01 -0.16 -0.02 | 0.00 0.22 | -0.65 -0.58", "O3 | -0.63 2.24 0.81 | -0.14 0.41 0.35 | 0.00 0.14 | -0.73 -1.28", "O4 | -0.61 -2.53 0.99 | 0.02 -0.04 -0.01 | 0.00 0.00 | -1.26 -1.27", "O5 | 2.06 -2.31 -0.62 | 0.01 -0.01 -0.01 | 0.00 0.00 | -1.33 -1.34", "O6 | -0.20 -1.84 -1.46 | 0.01 -0.03 -0.03 | 0.00 0.01 | -1.31 -1.31", "O7 | 1.17 0.17 1.66 | 0.00 -0.02 -0.04 | 0.00 0.00 | -1.36 -1.36", "O8 | 1.68 -2.27 1.90 | 0.01 -0.01 0.00 | 0.00 0.00 | -1.36 -1.36", "O9 | 1.63 0.29 -0.91 | 0.02 -0.02 -0.02 | 0.00 0.00 | -1.37 -1.37", "Hf1 | -2.64 1.42 0.81 | 0.17 0.10 0.01 | 0.00 0.00 | 2.74 2.76", "O10 | -0.74 0.65 -2.64 | 0.02 -0.06 -0.06 | 0.00 0.08 | -1.34 -1.31", "O11 | -0.18 3.38 -1.64 | -0.06 -0.08 0.05 | 0.00 0.00 | -1.35 -1.35", "Hf2 | 0.95 1.79 -2.32 | -0.02 -0.02 0.02 | 0.00 0.00 | 2.79 2.78", "Hf3 | -1.94 -0.84 -1.94 | -0.01 -0.03 -0.02 | 0.00 0.01 | 2.78 2.77", "Hf4 | 0.61 4.08 0.22 | -0.09 -0.09 0.07 | 0.00 0.00 | 2.77 2.78", "Hf5 | 0.12 1.72 2.95 | -0.03 0.11 -0.02 | 0.00 0.00 | 2.77 2.77", "O12 | 1.62 5.51 -0.91 | 0.00 0.00 0.00 | 0.00 0.00 | -1.40 -1.41"]}, "curves_in_HSE06": {"columns": "x | Q in u½Å | the cell's energy in eV above its own minimum, of Ti_Hf–O_i(+2) | of Ti_Hf–O_i(+1). Brackets mark a point that the curve leaves out, as one charge's electrons are changing their state there or before it, and a dash one that wasn't obtained.", "points": ["-0.44 | -2.22 | 2.669 | (5.914)", "-0.35 | -1.77 | 1.449 | (4.662)", "-0.25 | -1.26 | 0.617 | (3.800)", "-0.20 | -1.01 | 0.360 | (3.530)", "0.00 | 0.00 | 0.000 | (3.116)", "0.20 | 1.01 | 0.174 | 2.130", "0.40 | 2.03 | 0.475 | 1.010", "0.60 | 3.04 | 0.751 | 0.392", "0.80 | 4.05 | 0.994 | 0.091", "1.00 | 5.06 | 1.239 | 0.000", "1.25 | 6.31 | (1.595) | 0.130", "1.53 | 7.75 | (2.153) | 0.597", "1.81 | 9.19 | (2.946) | 1.396", "2.12 | 10.71 | (4.103) | 2.598"]}, "host_crystal": {"primitive_cell_Å": ["5.1136 0.0000 -0.0068", "0.0000 5.1816 0.0000", "-0.8647 0.0000 5.2237"], "supercell_matrix": [[-1, 2, -1], [1, 2, 1], [2, -1, -1]], "nearest_image_Å": 12.4, "means_over_directions_in_r²SCAN": {"optical_permittivity": 4.55, "static_permittivity": 17.6, "mean_longitudinal_optical_phonon_meV": 83}, "masses_of_one_band_and_valley_in_HSE06": {"electron": {"density_of_states": 1.6, "harmonic_mean": 1.3}, "hole": {"density_of_states": 3.1, "harmonic_mean": 2.7}}}, "notes_on_the_results": {"notes_with_values_in_HSE06_unless_they_name_another_method": ["This Ti_Hf–O_i(+2) lies 0.17 eV above the lowest that was found at that charge, and so is metastable. The level between the two charges' lowest states is at 1.02 eV from the valence band's edge.", "At the other charge's structure Ti_Hf–O_i(+2) has a lower electronic state than the one whose values are given: by 0.18 eV in HSE06 (net spin 0 μB), 0.25 eV in DD-r²SCAN (net spin 2 μB) and 0.30 eV in HISS (net spin 0 μB).", "In HSE06, DD-r²SCAN, HISS and r²SCAN the carrier changes its orbital on the defect between the minima. The curves keep to one orbital, so barriers beyond that change are less sure.", "In r²SCAN the level lies outside the gap, so one of the two charges would give up its carrier to a band."]}, "run_times": ["HSE06 relaxation and search for lower electronic states in our DFT code, 4 runs (145 atoms): 29 to 70 s each on one H100.", "HSE06 in our DFT code: both charges' relaxations, the points of both curves, and the searches for lower electronic states (145 atoms): 313 s on one H100.", "HSE06 relaxation of the perfect supercell, and band edges in the primitive cell, in our DFT code (144 atoms): 19 s on one H200.", "HSE06 electron–phonon couplings with the band edges in our DFT code (145 atoms): 70 s on one H100.", "DD-r²SCAN in our DFT code: both charges' relaxations, the points of both curves, and the searches for lower electronic states (145 atoms): 415 s on one H100.", "DD-r²SCAN relaxation of the perfect supercell, and band edges in the primitive cell, in our DFT code (144 atoms): 17 s on one H200.", "HISS in our DFT code: both charges' relaxations, the points of both curves, and the searches for lower electronic states (145 atoms): 424 s on one H100.", "HISS relaxation of the perfect supercell, and band edges in the primitive cell, in our DFT code (144 atoms): 49 s on one H200.", "r²SCAN in our DFT code: both charges' relaxations, the points of both curves, and the searches for lower electronic states (145 atoms): 1,499 s on 32 vCPUs (AMD EPYC 9755).", "r²SCAN relaxation of the perfect supercell, and band edges in the primitive cell, in our DFT code (144 atoms): 20 s on 32 vCPUs (AMD EPYC)."]}